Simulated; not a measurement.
{"formula": "VSnSb", "space_group": "Fddd", "property": "Mössbauer parameters", "of": {"nucleus": "119Sn"}, "method": {"name": "r²SCAN", "program": "dft", "known_error": "In our tests its isomer shifts missed 27 measured ones by 0.12 mm/s on average, and its splittings were typically a quarter off, and too large for tin(II)."}, "notes": ["The parameters are for atoms at rest. Velocities are for the γ ray of 23.87 keV. The splitting has the sign of eQVzz, for the excited level's tabulated quadrupole moment Q of −132 mb (Stone, IAEA, INDC(NDS)-0833, 2021).", "The hyperfine field rests on the calculated magnetic order, leaves out its orbital and dipolar parts, and isn't given as a value. At Sb in Pd₂MnSb it was 15% too large (Phys. Rev. C 13, OSTI 7362589).", "The isomer shift is against CaSnO₃ or SnO₂, from the density at the nucleus by a straight line that is fitted to the measured shifts of 27 sites. How well it ranks similar crystals hasn't been tested.", "Spin–orbit coupling is left out, which can move the gradients at and beside Sn and Sb. In our tests it moved some heavy elements' by next to nothing, and Bi's in Bi₂Se₃ by over half.", "The gradients are those of the magnetic state, whose order, uneven filling of the orbitals or slight distortion can give a site a gradient or an asymmetry that the structure's symmetry forbids.", "The remaining notes are on the crystal's structure and ground state.", "r²SCAN puts grey tin, the reference for Sn, about 0.1 eV per atom too far below white tin, the metal (against the real difference in Mehl et al., arXiv:2010.07168). So a metal's formation energy can be about 0.1 eV too high for each Sn atom, as our fit to measured intermetallics also finds, with a wide scatter. That changes its energy above the hull only where elemental Sn is a competing phase."], "caution": "The crystal's structure or ground state is in some doubt; see the notes after the results.", "structure": {"origin_choice": 2, "cell": {"a": 5.58, "b": 9.558, "c": 18.32}, "sites": [["V", "16g", 0.125, 0.125, 0.2517], ["Sn", "16g", 0.125, 0.125, 0.5452], ["Sb", "16f", 0.125, 0.289, 0.125]], "relaxed_in": "r²SCAN", "starting_structure": "a calculated one from the Open Quantum Materials Database"}, "values": {"sites": {"Sn": {"isomer_shift_mm_per_s": 2.15, "quadrupole_splitting_mm_per_s": 1.24, "Vzz_1e21_V_per_m2": -14.5, "asymmetry": 0.43, "Vzz_axis": "at 29° to its shortest bond (to V)", "contact_hyperfine_field_T": null}}}, "ground_state": {"method": "r²SCAN", "program": "dft", "energy_above_hull_meV_per_atom": 138, "magnetic_order": "antiferromagnetic"}, "notes_on_the_results": {"notes": ["At Sn the calculation gives a contact hyperfine field of size 9.7 T.", "By Löwdin's projections, Sn's valence shell holds 1.52 s and 2.72 p electrons, of which the p orbital along the axis of Vzz holds 1.03 electrons, and the two across it 0.84 each on average. These counts move charge from anions to cations, so they compare only between sites with like neighbours, and to about 0.03 electron. In our tests an imbalance of under 0.2 electron followed the gradient poorly. In a few test crystals an s electron was worth about +3.6 mm/s of shift, and a p electron −0.4.", "The remaining notes are on the crystal's structure and ground state.", "Another structure of this formula, one from OQMD in space group Fddd too but with its atoms arranged differently, lies 47 meV per atom below the crystal.", "Only some starts reach its moments, and DFT often gives such a metal moments that the real one lacks, so this one's may not be real."]}, "run_times": {"this_property": ["r²SCAN single point with electric field gradients, 2 runs (12 atoms, spin-polarised): 1.8 min (384 k-points) and 2.8 min (768 k-points) on 16 vCPUs (Intel Xeon).", "r²SCAN single point (12 atoms, 384 k-points, spin-polarised): 2.6 min on 16 vCPUs (Intel Xeon).", "Together these used 1.9 vCPU-hours."]}}